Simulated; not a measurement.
{"material": "amorphous SiO₂/largely crystalline HfO₂ with an oxide layer of 75% La and 25% P", "family": "dipole layers between amorphous silica and largely crystalline hafnia", "design": {"dopant": "La", "codopant": "P", "share": 25}, "added_cations_1e14_per_cm2": {"La": 5.44, "P": 1.81}, "method": "Learned potentials made this structure. NEP89 quenched the two films, and PET-MAD relaxed them, and then, with every mass set to 25 u, melted the middle of the stack at 5000 K, held it at 3200 K for 4.5 ps, cooled it to 1400 K in 9 ps and then to 100 K, and relaxed it. r²SCAN at 500 eV (PAW, Γ point, dipole correction) then relaxed it for up to 12 steps, towards 0.12 eV/Å. Atoms tagged 0 stayed where the potentials put them, and those tagged 2 moved as one body. The undoped stacks' and crystalline oxides' values were calculated beforehand in the DFT code, with the same PAW files. A threshold shift is the vacuum step of a blank, which is the same stack with a layer of HfO₂, less this stack's. In trials with P alone, no chain of bonds joined the silica to the hafnia in 3 of 16 cells. The shift of such a cell is that of two separate faces with the oxide between them, and not of a bonded gate stack.", "check_against_measurements": "This method missed its check: for six elements, differences between mean shifts were 0.32 V off, where 0.25 was allowed and predicting no change gives 0.44. That supports a large change's direction, and not its size. The other quantities are unchecked. No measured shift was compared for P.", "limits": "There is no silicon channel, gate metal or fixed charge, and the layer was put at the interface by hand. The potentials have no explicit long-range electrostatics. PET-MAD's energies favour large dipoles more than r²SCAN's do, so it probably exaggerates differences between layers. The slab's free faces can set its gap. The melt's height is fixed by an assumed volume for each oxide, which the added thickness mostly repeats.", "note": "This is one small glass. Its step scatters from glass to glass by 0.6 to 1.2 V, depending on the layer, so only the mean of many is a prediction. A state's shares are as the DFT code divides it among the atoms, and another division would give other shares.", "zero_of_the_shifts": "The blank only adds HfO₂ to HfO₂, which should shift nothing, yet its vacuum step lies 0.26 ± 0.05 V from that of the stack with no layer, for an unknown cause. So the zero of these shifts is unsure by about that much, and those from the blank were mostly more negative than the measured ones.", "threshold_shift_of_all_cells_V": {"mean": -0.515, "standard_error": 0.074, "cells": 128, "mean_from_the_stack_with_no_layer": -0.25}, "r2SCAN": {"vacuum_step_hafnia_less_silica_eV": -0.278, "slab_gap_eV": 4.129, "highest_filled_state_shares": {"Si": 0.0, "O": 0.94, "Hf": 0.02, "La": 0.03, "P": 0.0}, "lowest_empty_state_shares": {"Si": 0.01, "O": 0.12, "Hf": 0.01, "La": 0.86, "P": 0.0}, "threshold_shift_V": -1.25, "largest_force_left_eV_per_angstrom": 0.101, "dopants": {"La": {"effective_coordination_number": 6.08, "oxygen_bond_angstrom": 2.454, "share_of_its_oxygens_on_Si": 0.45, "share_of_its_oxygens_on_Hf": 0.55}, "P": {"effective_coordination_number": 3.97, "oxygen_bond_angstrom": 1.537, "share_of_its_oxygens_on_Si": 0.25, "share_of_its_oxygens_on_Hf": 0.38}}, "Si_O_Si_bridges": 41, "oxygens_on_one_Si": 14, "O_O_bonds": 0}, "structure_from_the_learned_potentials": {"cell_angstrom": [10.5, 10.5, 30.0], "elements": "Si O O O O O O O O O Si O Si O O Si Si Si O O O O Si O O O O O Si O O Si O O O Si Si O O O O O O O O Si O Si O O Si Si Si O Si Si Si Si O O Si O O Si O O O Si O O Si O O O Hf Hf Hf O O Hf Hf O O O O Hf O O O Hf O O Hf O O O Hf O O Hf Hf Hf O Hf O O O O Hf O Hf O O O Hf Hf O O O O Hf O Hf O Hf O O O O Hf O O O O O O O Hf O O O O Hf Hf O O O La O O O O O La La La O O O P O O La O P La", "tags": "1011111110001011000010010010010011111100010010001011111110001100110001112112111111112222111212121212212112212222211121222121221212221121112112221111111111111111111111", "positions_angstrom": [[7.838, 4.686, 13.736], [1.604, 3.578, 8.78], [9.069, 1.471, 10.017], [3.041, 1.437, 12.708], [5.035, 9.619, 15.992], [8.002, 9.716, 10.066], [0.261, 0.051, 11.601], [3.994, 6.395, 10.958], [5.501, 9.639, 10.798], [5.848, 6.997, 9.143], [1.526, 3.075, 7.247], [8.261, 9.441, 5.516], [10.119, 1.461, 11.283], [1.726, 1.472, 7.182], [9.827, 6.936, 11.925], [0.711, 6.754, 11.102], [8.939, 3.014, 6.162], [4.393, 4.19, 7.189], [9.164, 0.213, 7.639], [5.529, 4.785, 6.131], [4.074, 1.332, 10.263], [5.599, 0.946, 6.344], [9.341, 0.075, 6.021], [2.345, 8.977, 16.876], [7.541, 5.536, 7.7], [2.897, 3.779, 6.583], [5.28, 2.726, 12.126], [0.413, 10.182, 5.759], [8.28, 0.438, 8.959], [1.809, 7.232, 12.214], [4.138, 5.215, 8.422], [7.196, 8.347, 6.148], [6.12, 3.74, 18.933], [7.257, 7.907, 11.815], [0.878, 7.777, 9.874], [3.478, 5.106, 17.631], [2.107, 8.571, 9.182], [7.758, 5.403, 12.281], [1.435, 9.415, 7.999], [3.192, 10.084, 6.111], [8.231, 4.339, 5.459], [0.648, 2.642, 10.954], [5.116, 2.912, 7.885], [6.744, 0.899, 8.674], [8.36, 6.56, 9.883], [7.1, 5.345, 6.141], [7.702, 2.66, 7.186], [7.386, 6.855, 8.644], [2.9, 9.516, 10.286], [7.171, 6.848, 5.46], [1.591, 3.765, 10.36], [4.323, 6.512, 9.353], [3.835, 2.269, 11.574], [5.472, 1.317, 14.427], [4.342, 10.296, 9.923], [8.262, 6.714, 11.49], [7.025, 9.473, 11.382], [1.708, 10.411, 6.743], [7.702, 8.119, 7.678], [9.097, 1.572, 5.37], [5.703, 2.758, 13.705], [3.35, 5.899, 13.716], [4.488, 10.1, 8.34], [6.295, 1.896, 7.483], [3.246, 7.541, 8.692], [9.917, 5.917, 16.466], [5.653, 8.899, 6.166], [4.717, 10.113, 6.731], [10.487, 3.394, 6.673], [3.042, 3.589, 11.035], [3.452, 6.882, 12.444], [0.989, 5.232, 10.712], [4.736, 5.929, 24.63], [2.12, 5.901, 17.047], [4.009, 9.945, 17.725], [6.175, 9.432, 23.103], [9.39, 1.234, 17.068], [7.181, 8.276, 15.221], [8.101, 2.647, 17.578], [10.008, 0.822, 20.337], [2.26, 2.214, 18.8], [1.782, 0.126, 14.985], [6.848, 7.035, 18.061], [0.969, 4.017, 19.02], [2.294, 5.931, 24.578], [0.925, 2.431, 23.098], [9.987, 9.43, 24.629], [5.06, 0.682, 22.812], [3.711, 5.268, 19.228], [6.034, 7.732, 19.899], [8.561, 0.359, 18.85], [10.309, 7.681, 22.815], [7.097, 1.947, 19.238], [5.061, 7.68, 22.816], [4.58, 8.36, 18.745], [10.31, 4.182, 22.814], [6.648, 10.157, 14.786], [2.294, 2.431, 24.571], [10.377, 7.656, 18.773], [8.841, 4.179, 24.206], [6.178, 2.43, 23.108], [10.077, 4.041, 20.507], [9.987, 5.93, 24.629], [9.7, 7.744, 20.656], [3.563, 2.632, 20.282], [5.06, 4.179, 22.815], [2.336, 0.678, 22.616], [9.091, 5.064, 19.064], [0.926, 5.931, 23.103], [2.295, 9.434, 24.576], [3.588, 4.178, 24.204], [7.546, 2.433, 24.585], [7.588, 4.176, 22.622], [0.12, 9.477, 20.957], [4.899, 4.198, 20.423], [0.335, 5.819, 18.173], [7.588, 0.686, 22.622], [0.377, 1.338, 18.55], [7.587, 7.68, 22.622], [4.736, 9.43, 24.627], [3.588, 0.679, 24.201], [0.75, 2.324, 20.958], [6.175, 5.929, 23.105], [8.719, 2.44, 20.449], [3.59, 7.679, 24.205], [7.545, 9.434, 24.576], [5.656, 9.485, 21.006], [2.338, 4.182, 22.617], [2.958, 1.14, 17.21], [8.84, 7.68, 24.205], [9.989, 2.429, 24.626], [10.309, 0.68, 22.811], [0.202, 5.95, 20.992], [3.072, 3.546, 17.358], [4.736, 2.428, 24.63], [5.951, 2.287, 20.998], [4.779, 5.564, 16.804], [4.506, 0.681, 20.662], [7.546, 5.932, 24.578], [4.776, 3.726, 14.567], [5.864, 5.968, 20.928], [2.338, 7.68, 22.621], [0.925, 9.431, 23.102], [8.841, 0.68, 24.206], [2.959, 0.228, 19.541], [7.992, 8.311, 19.922], [1.169, 3.388, 14.022], [2.076, 9.811, 12.762], [1.029, 8.308, 14.856], [10.486, 9.87, 16.566], [7.27, 3.182, 13.695], [7.215, 5.528, 14.921], [4.077, 8.25, 13.011], [8.42, 8.498, 17.364], [1.135, 5.944, 14.791], [5.232, 7.063, 15.158], [9.683, 2.076, 12.848], [5.517, 0.701, 18.848], [7.961, 0.179, 16.152], [10.211, 2.942, 14.014], [9.482, 4.361, 13.962], [7.182, 10.257, 12.775], [7.332, 4.929, 17.3], [9.911, 2.257, 15.34], [1.298, 9.455, 15.878], [3.167, 2.238, 15.217]]}, "structure_after_r2SCAN": {"cell_angstrom": [10.5, 10.5, 30.0], "elements": "Si O O O O O O O O O Si O Si O O Si Si Si O O O O Si O O O O O Si O O Si O O O Si Si O O O O O O O O Si O Si O O Si Si Si O Si Si Si Si O O Si O O Si O O O Si O O Si O O O Hf Hf Hf O O Hf Hf O O O O Hf O O O Hf O O Hf O O O Hf O O Hf Hf Hf O Hf O O O O Hf O Hf O O O Hf Hf O O O O Hf O Hf O Hf O O O O Hf O O O O O O O Hf O O O O Hf Hf O O O La O O O O O La La La O O O P O O La O P La", "tags": "1011111110001011000010010010010011111100010010001011111110001100110001112112111111112222111212121212212112212222211121222121221212221121112112221111111111111111111111", "positions_angstrom": [[7.779, 4.695, 13.609], [1.604, 3.578, 8.78], [9.037, 1.5, 9.979], [3.044, 1.452, 12.605], [4.99, 9.6, 15.788], [8.01, 9.69, 10.002], [0.19, 0.018, 11.531], [3.989, 6.386, 10.936], [5.488, 9.703, 10.772], [5.848, 6.997, 9.143], [1.526, 3.075, 7.247], [8.261, 9.441, 5.516], [10.097, 1.449, 11.232], [1.726, 1.472, 7.182], [9.812, 6.958, 11.915], [0.677, 6.739, 11.063], [8.939, 3.014, 6.162], [4.393, 4.19, 7.189], [9.164, 0.213, 7.639], [5.529, 4.785, 6.131], [3.942, 1.344, 10.136], [5.599, 0.946, 6.344], [9.341, 0.075, 6.021], [2.279, 8.957, 16.625], [7.541, 5.536, 7.7], [2.897, 3.779, 6.583], [5.331, 2.633, 11.903], [0.413, 10.182, 5.759], [8.28, 0.438, 8.959], [1.799, 7.217, 12.138], [4.138, 5.215, 8.422], [7.196, 8.347, 6.148], [6.011, 3.624, 18.616], [7.233, 7.942, 11.751], [0.86, 7.73, 9.81], [3.39, 5.068, 17.44], [2.1, 8.536, 9.156], [7.706, 5.416, 12.159], [1.435, 9.415, 7.999], [3.192, 10.084, 6.111], [8.231, 4.339, 5.459], [0.697, 2.56, 10.892], [5.116, 2.912, 7.885], [6.744, 0.899, 8.674], [8.396, 6.594, 9.851], [7.1, 5.345, 6.141], [7.702, 2.66, 7.186], [7.386, 6.855, 8.644], [2.889, 9.478, 10.257], [7.171, 6.848, 5.46], [1.574, 3.76, 10.359], [4.323, 6.513, 9.344], [3.821, 2.281, 11.463], [5.452, 1.342, 14.284], [4.303, 10.309, 9.904], [8.25, 6.753, 11.454], [7.023, 9.504, 11.312], [1.708, 10.411, 6.743], [7.702, 8.119, 7.678], [9.097, 1.572, 5.37], [5.692, 2.74, 13.497], [3.308, 5.974, 13.707], [4.488, 10.1, 8.34], [6.295, 1.896, 7.483], [3.249, 7.53, 8.652], [9.858, 6.038, 16.282], [5.653, 8.899, 6.166], [4.717, 10.113, 6.731], [10.487, 3.394, 6.673], [3.04, 3.64, 11.009], [3.445, 6.908, 12.408], [0.898, 5.195, 10.71], [4.864, 5.852, 24.27], [2.071, 5.917, 16.862], [3.931, 9.915, 17.506], [6.303, 9.355, 22.743], [9.374, 1.204, 16.833], [7.158, 8.294, 14.946], [8.089, 2.619, 17.331], [9.973, 0.747, 20.054], [2.189, 2.18, 18.585], [1.718, 0.193, 14.822], [6.691, 7.056, 17.645], [0.837, 3.94, 18.706], [2.423, 5.854, 24.219], [1.053, 2.354, 22.738], [10.115, 9.354, 24.27], [5.188, 0.605, 22.452], [3.617, 5.208, 19.044], [5.963, 7.663, 19.544], [8.52, 0.294, 18.594], [10.437, 7.604, 22.455], [7.061, 1.861, 18.934], [5.19, 7.603, 22.457], [4.446, 8.268, 18.461], [10.439, 4.105, 22.454], [6.613, 10.168, 14.61], [2.423, 2.354, 24.211], [10.35, 7.658, 18.536], [8.969, 4.102, 23.847], [6.306, 2.354, 22.748], [10.006, 3.977, 20.228], [10.115, 5.853, 24.27], [9.622, 7.667, 20.386], [3.569, 2.539, 20.011], [5.189, 4.102, 22.456], [2.464, 0.601, 22.256], [9.005, 5.096, 18.856], [1.054, 5.855, 22.744], [2.423, 9.357, 24.217], [3.716, 4.101, 23.844], [7.674, 2.356, 24.226], [7.717, 4.099, 22.263], [0.048, 9.397, 20.655], [4.873, 4.122, 20.146], [0.29, 5.822, 17.975], [7.716, 0.609, 22.263], [0.354, 1.237, 18.284], [7.716, 7.603, 22.262], [4.864, 9.353, 24.267], [3.717, 0.602, 23.842], [0.764, 2.261, 20.618], [6.303, 5.852, 22.746], [8.695, 2.378, 20.146], [3.718, 7.602, 23.845], [7.673, 9.357, 24.217], [5.679, 9.41, 20.669], [2.466, 4.105, 22.258], [2.937, 1.128, 17.008], [8.968, 7.603, 23.846], [10.117, 2.352, 24.267], [10.437, 0.603, 22.452], [0.226, 5.894, 20.643], [2.935, 3.532, 17.149], [4.864, 2.351, 24.27], [5.977, 2.209, 20.686], [4.717, 5.437, 16.632], [4.482, 0.606, 20.384], [7.674, 5.855, 24.219], [4.711, 3.744, 14.241], [5.925, 5.879, 20.57], [2.466, 7.603, 22.261], [1.054, 9.354, 22.742], [8.969, 0.603, 23.846], [2.915, 0.141, 19.312], [7.93, 8.203, 19.558], [1.142, 3.476, 13.803], [2.049, 9.818, 12.649], [0.989, 8.377, 14.58], [10.417, 9.84, 16.322], [7.252, 3.182, 13.542], [7.154, 5.532, 14.787], [4.048, 8.302, 12.914], [8.435, 8.42, 17.073], [1.054, 6.007, 14.596], [5.177, 7.152, 15.196], [9.636, 2.124, 12.735], [5.467, 0.624, 18.551], [7.929, 0.172, 15.942], [10.199, 3.007, 13.868], [9.43, 4.398, 13.844], [7.237, 10.348, 12.644], [7.273, 4.874, 17.106], [9.97, 2.31, 15.198], [1.242, 9.48, 15.649], [3.147, 2.287, 15.038]]}, "run_times": ["melt and quench of 2 cells with the learned potential PET-MAD, 64 runs (166 atoms): 2,518 to 6,995 s each on 4 vCPUs (AMD EPYC, Intel Xeon).", "r²SCAN relaxation, 128 runs (166 atoms): 120 to 967 s each on 16 vCPUs (AMD EPYC, Intel Xeon).", "HSE06 single point, 4 runs (166 atoms): 465 to 1,938 s each on 16 vCPUs (AMD EPYC, Intel Xeon)."]}